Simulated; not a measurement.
{"formula": "AgCu2PSe4", "space_group": "I-42m", "property": "lattice thermal conductivity", "of": {"temperature_K": 600}, "method": {"name": "the phonons' Boltzmann equation with three-phonon, four-phonon and isotope scattering, and wave-like tunnelling between branches, on forces from r²SCAN", "program": "The DFT code, phono3py 4.13 and FourPhonon 1.3, with our own scripts for the force constants", "known_error": "In our tests near 300 K, some in PBEsol, crystals that were too anharmonic for this method or had imaginary modes came out at 0.3 to 4 times the measured value."}, "notes": ["Ag and Cu are ordered here on sites with like surroundings, over which a real sample may mix them at random. The conductivity is the ordered model's. Scattering by disorder is left out, so the disordered alloy's may be several times lower, above all where it mixes unlike masses.", "Wavevectors q are in the reciprocal axes of the conventional cell.", "The remaining notes are on the crystal's structure and ground state.", "r²SCAN puts Cu's and Ag's filled d levels too high, so such a compound's gap is typically 0.6 to 1.1 eV too narrow, and can close."], "caution": "Some of these results are doubtful; see the notes after them.", "structure": {"cell": {"a": 5.788, "c": 10.389}, "sites": [["Ag", "2a", 0, 0, 0], ["Cu", "4d", 0, 0.5, 0.25], ["P", "2b", 0, 0, 0.5], ["Se", "8i", 0.2214, 0.2214, 0.3693]], "relaxed_in": "r²SCAN", "starting_structure": "a calculated one from the Alexandria database"}, "values": {"conductivity_W_per_m_K": null}, "ground_state": {"method": "r²SCAN", "program": "dft", "energy_above_hull_meV_per_atom": 0, "magnetic_order": "none"}, "notes_on_the_results": {"notes": ["The conductivity isn't settled, since in displacements as large as thermal motion's at 600 K the cubic forces are 34.1% of the harmonic ones, and we trust force constants of the lattice at rest only up to 30%. The fitted force constants give no imaginary phonon.", "Its phonons' widths are on average 16.6% of their frequencies, counting none as over 100%, where we trust this perturbation theory only up to 8%. Without four-phonon scattering, whose calculated rates are unsure once they are so high, the mean width would be 10.9%. The solution itself came to 0.41 W/(m K), as a mean over directions. That and the figures below may be far off, and count as no values. In our tests, crystals that were too anharmonic mostly came out at 0.4 to 0.9 times their measured conductivities, but CuI at 4 times. The force constants were fitted to the forces in 140 randomly displaced supercells, with Born charges found by perturbation theory with r²SCAN.", "By direction, the solution came to 0.45 W/(m K) in the plane of a and b, and 0.32 along c.", "The heat capacity is 1.87 MJ/(m³ K). In displacements as large as classical thermal motion's, the cubic forces are 34% of the harmonic ones. The strongest bonds set that figure, which says little of a loosely held atom. Over all the modes, most of which carry little heat, the phonons' widths are on average 16.6% of their frequencies, and would be 10.9% without four-phonon scattering. Four-phonon collisions make 39% of the scattering of those that carry the heat.", "Half of the heat is carried by phonons below 41 cm⁻¹, and nine tenths below 105, in a spectrum that reaches 381 and whose widest gap runs from 205 to 353. Half is carried by free paths of over 1.4 nm, in modes that hold 2.0% of the heat capacity. Half is carried by phonons that are faster than 1.4 km/s, and half by those that live longer than 1.0 ps. These medians follow whichever modes still carry the heat, so more scattering can raise them.", "By frequency, in steps of 20 cm⁻¹ from zero, the shares of the heat are 16, 32, 25, 9, 5, 5, 2 and 1%, with 5% above 160. By branch, counted from the lowest at each wavevector, the first 6 carry 9, 23, 10, 11, 21 and 6%, and the other 18 together 20%.", "These are the 8 modes with the largest shares of the heat on this mesh of 1,210 wavevectors, each with its number of equivalent wavevectors, its frequency, speed and lifetime, and their joint share: branch 2 at q = (1/11, 0, 0), ×4, 12 cm⁻¹, 2.3 km/s, 16 ps, 5.9%; branch 5 at q = (1/11, 0, 1/5), ×8, 35 cm⁻¹, 3.5 km/s, 3.0 ps, 4.9%; branch 5 at q = (1/11, 1/11, 1/5), ×8, 42 cm⁻¹, 3.6 km/s, 2.0 ps, 3.0%; branch 2 at q = (1/11, 1/11, 1/5), ×8, 17 cm⁻¹, 1.6 km/s, 9.8 ps, 2.9%; branch 5 at q = (1/11, 1/11, 0), ×4, 33 cm⁻¹, 4.0 km/s, 2.5 ps, 2.4%; branch 5 at q = (2/11, 0, 0), ×4, 41 cm⁻¹, 3.6 km/s, 2.6 ps, 1.7%; branch 5 at q = (2/11, 1/11, 0), ×8, 49 cm⁻¹, 3.8 km/s, 1.2 ps, 1.7%; branch 1 at q = (1/11, 1/11, 0), ×4, 12 cm⁻¹, 1.5 km/s, 12 ps, 1.6%. The modes nearest Γ also stand for the longer waves that the mesh misses, so their shares, and those of the lowest frequencies, depend on the mesh. The four-phonon rates are sampled at random, so the lifetime and share of a mode that is scattered mostly that way can be far off.", "It would be 50% higher without four-phonon scattering, the same with one isotope of each element, and 1% lower by relaxation times, which treat every collision as resisting the flow. Tunnelling between modes gives 52% of it, or 0.21 W/(m K), which is left out of the shares of the heat above. Our own correction for the longest sound waves, which phono3py's mesh samples poorly, gives 5% of the conductivity. In grains of 100 nm, whose walls scatter every phonon, it is 0.40 W/(m K), or 98% as much. Of the heat in those grains, tunnelling aside, half is carried below 41 cm⁻¹ and nine tenths below 106, and the lowest three branches carry 41%. With the bulk crystal's tunnelling, the conductivity within such a grain is 0.44 W/(m K) along a, 0.44 along b and 0.31 along c. Tunnelling isn't calculated again for the mean values without four-phonon scattering, with one isotope of each element and in grains, but is held at 0.21 W/(m K).", "By the fitted force constants, the lowest optical mode at Γ is 21 cm⁻¹, moving the atoms mostly perpendicular to c, with 40% of its kinetic energy on Ag, 36% on Se and 25% on Cu; and the lowest mode of the waves that double the cell, at the zone-boundary point q = (0, 0, 1), is 32 cm⁻¹, moving the atoms mostly perpendicular to c, with 61% of its kinetic energy on Ag and 32% on Se. Under 40 cm⁻¹ the fit can be off by tens of cm⁻¹, and can hide a weak instability.", "At 600 K its phonons are strongly damped. Heat then also shifts their frequencies, which is left out, and can change the value by a third or more.", "A separate calculation of its harmonic spectrum, by frozen waves, found no imaginary mode at its own wavevectors."]}, "run_times": {"this_property": ["Drawing of randomly displaced supercells: 2 s on 4 vCPUs (Intel Xeon).", "r²SCAN single point, 103 runs: from 11 s (24 atoms, 9 k-points) to 1.9 min (40 atoms, 16 k-points) on 4 vCPUs, summing to 45 min.", "r²SCAN single point, 41 runs (40 atoms): from 10 s to 46 s (both of those: 9 k-points) on 16 vCPUs, summing to 10 min.", "r²SCAN DFPT permittivity and Born charges with their ground state (8 atoms, 245 k-points, further k-points of its own for the field's response): 48 s on 16 vCPUs (AMD EPYC).", "phono3py and FourPhonon, phonon Boltzmann transport with three-phonon scattering and randomly sampled four-phonon processes, after a fit of force constants to given forces (8 atoms, 1,210 three-phonon q-points): 2.4 min on 16 vCPUs (AMD EPYC).", "Together these used 6.7 vCPU-hours."]}}